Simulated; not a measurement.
{"film": "amorphous silicon oxycarbide with 9% C and no H", "guest": "Zn", "method": "Plane-wave PAW DFT in our DFT code, at Γ, in fixed periodic cells with one added atom of the guest. Many starts were proposed by a learned potential, and r²SCAN found every structure here, with a cutoff of 330 eV, coarse grids and a held total spin. Energies are single points at those structures, with a free spin and the program's search for lower electronic states, in r²SCAN, r²SCAN+rVV10 and PBEsol at 570 eV, and in HSE06 and DD-PBE0 at 510 eV. (The cutoffs are smooth, and the program's warnings quote their upper ends, 10% higher.) Another method may prefer another site, spin or path than r²SCAN's. DD-PBE0 is PBE0 with 1/ε∞ of exact exchange, here 0.39. A full shell with a wide gap was tested for a magnetic state only in r²SCAN. There is no spin–orbit coupling, and no thermal or zero-point term. A cell's highest filled and lowest empty Kohn–Sham levels are given where they lie at the guest, shifted for its images, which can put them outside the gap.", "cells": "The film is modelled by 5 periodic cells, with no surface, which were chosen from 12 for a low energy and a wide gap. Each was built from chosen groups, with no dangling bond, by Wooten, Winer and Weaire's bond switching on our own rough springs, at a chosen 2.3 g/cm³, so its chemistry is assumed, and a deposited film has more defects. The learned potential PET-MAD-S 1.6 then relaxed each, with or without a brief anneal, and kept whichever of 50 or more local disturbances lowered it, and r²SCAN+rVV10 relaxed it to zero stress. This record uses 3 of them.", "check_against_measurements": "We found no measured energy of solution or charge level to check these against. Ten ions' bonds in silica, two silicate glasses and As₂Se₃ were a mean of 3.7% from those in X-ray absorption, and mostly too long, which missed our mark of 3%. The measured ions have compensating charges nearby, which these lack, and six are in a glass of another composition.", "known_errors": "Cells scatter by a median 0.14 eV, and in 10 trials another seed's first search moved the stablest energy by a mean of 0.15 eV (each about 6% of a typical one), and at worst by 0.65 eV. In cells four times as large, 9 energies at charge +1 moved by a mean of 0.02 eV (about 1%), 16 at +2 by 0.10 eV (2%), and 10 at higher charges by 0.25 eV (5%), and at worst by 0.53 eV. About a tenth of charged sites have a potential that is centred away from the guest, and can be further off. VASP's r²SCAN, at the same structures, differed from 21 energies of solution by a mean of 0.04 eV (1.5%). A search twice as hard found a site over 0.1 eV lower for 16 of 81 charges, and ended that much higher for 3. Real films have rarer and deeper sites, and other defects, than a few small cells do, and their density may differ.", "film_alone": {"atoms_in_a_cell": {"Si": 42, "C": 10, "O": 64}, "density_g_per_cm3": 2.38, "r²SCAN_permittivity_at_Γ_as_a_median_of_three_cells": {"static": 4.67, "optical": 2.57}, "gap_at_Γ_eV": {"r²SCAN": 5.34, "r²SCAN+rVV10": 5.29, "PBEsol": 4.69, "HSE06": 6.15, "DD-PBE0": 8.11}}, "definitions": "An energy of solution is that of moving one atom from its own crystal (hcp Zn, relaxed in each semilocal method on a dense mesh), or from the vacuum, to the lowest site found in a cell. Any electrons go to or from the middle of that method's gap. A real contact sets another Fermi level, and each eV higher adds the charge × 1 eV, so a negative energy needn't mean that the metal dissolves. A charge is the whole cell's, and needn't be the guest's oxidation state. Its images are corrected by Kumagai and Oba's scheme. Charges from 0 to +2 were tried. A learned potential relaxed over 100 starts in a cell, in its voids and its bonds, and at each charge r²SCAN relaxed the lowest few and some others. The guest replaces no atom, so a slow reaction with the film could end lower. A charge has values only if r²SCAN leaves no loose electron, hole or spin in the film in at least half of the cells, though the film's own bonds may take up or give a pair of electrons. A level under 0 or over the gap lies in a band. Two of the film's atoms count as bonded up to 0.33 Å over their covalent radii's sum, unless both are Si, Ge, B or P and they share two or more N, O or C neighbours. A bond is listed as broken or made only if their distance also changes by over 0.5 Å, and a metal's contacts with metals, Si or Ge aren't listed.", "stablest_charge_at_mid-gap": {"r²SCAN": "0", "r²SCAN+rVV10": "0", "PBEsol": "0", "HSE06": "0", "DD-PBE0": "0"}, "its_mean_energy_of_solution_eV": {"from_its_crystal": {"r²SCAN": 0.98, "r²SCAN+rVV10": 0.95, "PBEsol": 1.17}, "from_the_free_atom": {"r²SCAN": -0.49, "r²SCAN+rVV10": -0.74, "PBEsol": -0.41, "HSE06": -0.23, "DD-PBE0": -0.32}}, "mean_charge_levels_over_the_valence_edge_eV": {"r²SCAN": {"+2/0": 1.68}, "r²SCAN+rVV10": {"+2/0": 1.68}, "PBEsol": {"+2/0": 1.51}, "HSE06": {"+2/0": 2.27}, "DD-PBE0": {"+2/0": 3.38}}, "methods_agree_on": {"the_stablest_charge": true, "the_sign_from_its_crystal": true, "the_sign_from_the_free_atom": true}, "by_charge": {"0": {"mean_from_its_crystal_eV": {"r²SCAN": 0.98, "r²SCAN+rVV10": 0.95, "PBEsol": 1.17}, "mean_from_the_free_atom_eV": {"r²SCAN": -0.49, "r²SCAN+rVV10": -0.74, "PBEsol": -0.41, "HSE06": -0.23, "DD-PBE0": -0.32}, "r²SCAN_lowest_sites": {"cell 1": {"from_its_crystal_eV": 1.0, "film's_bonds_changed": {"broken": {"Si–O": 1}}, "neighbours_Å": "O 1.83, O 2.28, Si 2.29", "guest's_Bader_charge_e": 0.77, "cell's_moment_μB": 0, "highest_filled_level": {"over_the_film's_valence_edge_eV": 0.89, "share_on_the_guest": 0.27}, "lowest_empty_level": {"over_the_film's_valence_edge_eV": 4.99, "share_on_the_guest": 0.45}, "atoms_within_3.6_Å_of_the_guest_xyz": "O 1.70 0.56 0.38; O -0.86 1.12 -1.80; Si -1.31 -0.46 1.83; O -2.04 2.10 0.21; Si 2.34 0.22 1.81; Si -1.26 2.61 -1.12; O 1.25 0.12 3.05; O 0.13 3.28 -0.62; O -2.87 -0.76 1.55; O -0.86 -1.72 2.80; C -1.39 1.15 2.88; Si -1.69 0.39 -3.03"}, "cell 2": {"from_its_crystal_eV": 1.37, "film's_bonds_changed": "none", "neighbours_Å": "none (the nearest is O at 3.50)", "guest's_Bader_charge_e": 0.07, "cell's_moment_μB": 0, "highest_filled_level": {"over_the_film's_valence_edge_eV": 1.49, "share_on_the_guest": 0.86}, "atoms_within_3.6_Å_of_the_guest_xyz": "O -2.03 2.23 -1.78; O -1.68 0.05 3.18"}, "cell 3": {"from_its_crystal_eV": 0.58, "film's_bonds_changed": {"broken": {"Si–C": 2}}, "neighbours_Å": "C 2.03, C 2.10, O 2.14, O 2.32", "guest's_Bader_charge_e": 1.08, "cell's_moment_μB": 0, "highest_filled_level": {"over_the_film's_valence_edge_eV": 1.02, "share_on_the_guest": 0.13}, "lowest_empty_level": {"over_the_film's_valence_edge_eV": 4.6, "share_on_the_guest": 0.02}, "atoms_within_3.6_Å_of_the_guest_xyz": "C 0.35 1.98 0.25; C -2.06 -0.20 -0.37; O 1.71 -0.83 0.98; O -0.55 -2.22 0.40; Si -0.09 1.86 2.03; Si -2.17 -1.89 0.23; Si -0.92 2.65 -0.90; O -1.09 1.65 -2.20; O 0.72 0.66 2.81; Si -2.06 0.31 -2.13; O -1.65 1.34 2.10; Si -2.68 1.10 0.82; Si 2.29 -2.29 0.48; Si 2.04 -0.25 2.59; Si 2.00 2.72 0.11; O 1.92 -2.57 -1.07; O -1.42 -0.88 -3.12"}}}, "+1": {"mean_from_its_crystal_eV": {"r²SCAN": 2.08, "r²SCAN+rVV10": 2.0, "PBEsol": 2.21}, "mean_from_the_free_atom_eV": {"r²SCAN": 0.6, "r²SCAN+rVV10": 0.31, "PBEsol": 0.63, "HSE06": 0.76, "DD-PBE0": 0.54}, "r²SCAN_lowest_sites": {"cell 1": {"from_its_crystal_eV": 2.1, "charge_correction_in_that_eV": 0.34, "film's_bonds_changed": "none", "neighbours_Å": "O 2.15, O 2.16", "guest's_Bader_charge_e": 0.83, "cell's_moment_μB": 1.0, "guest's_Hirshfeld_moment_μB": 0.7, "highest_filled_level": {"over_the_film's_valence_edge_eV": 1.08, "share_on_the_guest": 0.68}, "lowest_empty_level": {"over_the_film's_valence_edge_eV": 2.73, "share_on_the_guest": 0.65}, "atoms_within_3.6_Å_of_the_guest_xyz": "O 1.83 -1.00 0.55; O 0.68 1.31 -1.58; O 2.38 1.48 0.87; O -2.29 -1.72 -0.66; O -0.50 3.10 -0.26; Si 2.95 0.02 1.20; O 0.92 -3.07 -0.54; O 1.85 -0.79 -2.55; O -3.06 0.70 -1.09; Si 1.38 0.70 -2.95; Si 0.60 3.00 -1.42; Si 2.31 -2.54 0.08; O -1.63 -0.38 -3.01"}, "cell 2": {"from_its_crystal_eV": 2.25, "charge_correction_in_that_eV": 0.33, "film's_bonds_changed": "none", "neighbours_Å": "O 2.14, O 2.25, O 2.42", "guest's_Bader_charge_e": 0.8, "cell's_moment_μB": 1.0, "guest's_Hirshfeld_moment_μB": 0.78, "highest_filled_level": {"over_the_film's_valence_edge_eV": 0.69, "share_on_the_guest": 0.75}, "lowest_empty_level": {"over_the_film's_valence_edge_eV": 2.48, "share_on_the_guest": 0.7}, "atoms_within_3.6_Å_of_the_guest_xyz": "O 1.00 0.79 1.72; O -0.79 -1.98 0.72; O -2.30 0.01 0.77; Si -2.37 -1.65 1.10; O 3.16 -0.03 0.65; Si 2.63 0.45 2.11; Si 0.28 1.49 3.06; Si -0.07 -3.26 1.53"}, "cell 3": {"from_its_crystal_eV": 1.88, "charge_correction_in_that_eV": 0.31, "film's_bonds_changed": {"broken": {"Si–C": 2}, "made": {"Si–O": 1}}, "neighbours_Å": "C 2.03, C 2.06, O 2.24, O 2.27", "guest's_Bader_charge_e": 1.08, "cell's_moment_μB": 1.0, "highest_filled_level": {"over_the_film's_valence_edge_eV": 0.21, "share_on_the_guest": 0.13}, "lowest_empty_level": {"over_the_film's_valence_edge_eV": 2.24, "share_on_the_guest": 0.01}, "atoms_within_3.6_Å_of_the_guest_xyz": "C 0.40 1.97 0.32; C -2.02 -0.20 -0.31; O 1.94 -0.69 0.88; O -0.46 -2.17 0.47; Si -0.05 1.89 2.10; Si -2.11 -1.89 0.30; O -1.03 1.65 -2.13; Si -2.02 0.31 -2.07; Si -0.88 2.66 -0.84; Si -2.61 1.09 0.90; O -1.58 1.32 2.18; O 0.85 0.68 2.81; Si 2.27 0.34 2.14; Si 2.40 -2.26 0.53; Si 2.01 2.72 0.12; O 2.03 -2.57 -1.00; O -1.36 -0.88 -3.05"}}}, "+2": {"mean_from_its_crystal_eV": {"r²SCAN": 2.95, "r²SCAN+rVV10": 2.86, "PBEsol": 2.84}, "mean_from_the_free_atom_eV": {"r²SCAN": 1.48, "r²SCAN+rVV10": 1.18, "PBEsol": 1.25, "HSE06": 1.37, "DD-PBE0": 1.03}, "r²SCAN_lowest_sites": {"cell 1": {"from_its_crystal_eV": 3.01, "charge_correction_in_that_eV": 1.35, "film's_bonds_changed": "none", "neighbours_Å": "O 1.95, O 2.01, O 2.06, O 2.12", "guest's_Bader_charge_e": 1.43, "cell's_moment_μB": 0, "lowest_empty_level": {"over_the_film's_valence_edge_eV": 2.54, "share_on_the_guest": 0.47}, "atoms_within_3.6_Å_of_the_guest_xyz": "O -1.92 0.31 -0.11; O 0.79 1.70 -0.74; O 0.73 0.08 1.92; O -0.24 -2.10 0.04; Si -2.84 -0.54 1.06; O -1.33 1.84 -2.13; Si -0.46 -0.30 3.09; Si 2.41 0.34 2.09; Si -2.65 1.34 -1.28; Si 0.24 -2.88 1.46; Si 2.29 2.28 -0.25; O 2.69 1.52 1.07; Si -0.11 2.82 -1.67; O -2.09 -1.97 -1.74; Si -1.66 -2.93 -0.50; C -2.22 0.21 2.58; O -1.53 2.81 1.48"}, "cell 2": {"from_its_crystal_eV": 3.41, "charge_correction_in_that_eV": 1.22, "film's_bonds_changed": "none", "neighbours_Å": "O 1.93, O 1.95, O 2.06, O 2.09, O 2.25", "guest's_Bader_charge_e": 1.41, "cell's_moment_μB": 0, "lowest_empty_level": {"over_the_film's_valence_edge_eV": 3.29, "share_on_the_guest": 0.29}, "atoms_within_3.6_Å_of_the_guest_xyz": "O 0.87 1.41 0.99; O -1.35 0.16 -1.39; O 0.17 -0.69 1.93; O -0.57 -1.98 -0.38; O 1.81 -1.21 -0.53; Si -1.53 -1.50 -1.64; Si 1.34 0.45 2.31; Si 0.95 -2.67 -0.20; Si -2.32 1.53 -1.33; O -1.47 2.67 -0.57; Si 3.11 -0.36 0.16; Si 2.06 2.45 0.37; O 3.05 1.25 -0.17; C 2.86 -0.53 1.98"}, "cell 3": {"from_its_crystal_eV": 2.44, "charge_correction_in_that_eV": 1.28, "film's_bonds_changed": {"broken": {"Si–O": 1}, "made": {"Si–O": 1}}, "neighbours_Å": "O 1.89, O 2.06, O 2.12, O 2.22", "guest's_Bader_charge_e": 1.44, "cell's_moment_μB": 0, "lowest_empty_level": {"over_the_film's_valence_edge_eV": 2.68, "share_on_the_guest": 0.45}, "atoms_within_3.6_Å_of_the_guest_xyz": "O 1.34 -0.09 -1.33; O -0.75 -0.38 1.88; O -0.18 2.08 -0.39; O -2.11 0.60 -0.32; Si -1.81 2.13 -0.86; Si 1.22 2.94 -0.40; Si -1.77 -1.75 2.17; O -1.19 -2.88 1.12; Si 2.67 0.50 -1.96; Si -0.71 0.65 3.29; Si -3.42 -0.42 -0.03; O -0.15 2.08 2.77; O -2.94 -1.65 -0.97; O 1.95 2.80 1.03"}}}}, "doubts": ["Some of these results are doubtful; see the notes after them."], "notes_on_the_results": {"doubts": ["No lower charge than the stablest was tried."]}, "run_times": ["the guest's starting places, by geometry alone, 3 runs: 13 to 14 s each on 4 vCPUs (Intel Xeon).", "relaxations with a learned potential, and not DFT, 18 runs (117 atoms): 5 to 26 s each on one shared H100.", "relaxations at each charge, in r²SCAN at the searches' cutoff, in our DFT code, 3 runs (117 atoms): 1,061 to 2,057 s each on 8 vCPUs (AMD EPYC, Intel Xeon).", "single points in r²SCAN, then r²SCAN+rVV10, then PBEsol, with the search for lower states, in our DFT code, 12 runs (116 to 117 atoms): 46 to 562 s each on 8 vCPUs (AMD EPYC, Intel Xeon).", "single points in HSE06, then DD-PBE0, with the search for lower states, in our DFT code, 3 runs (116 atoms): 15 to 24 s each on one H200.", "single points in HSE06, then DD-PBE0, with the search for lower states, in our DFT code, 3 runs (117 atoms): 122 to 804 s each on 16 vCPUs (AMD EPYC, Intel Xeon).", "relaxations of the film with the guest taken out, in r²SCAN at the searches' cutoff, in our DFT code, 3 runs (116 atoms): 459 to 2,202 s each on 4 vCPUs (Intel Xeon).", "single points in HSE06, then DD-PBE0, with the search for lower states, in our DFT code, 6 runs (117 atoms): 16 to 29 s each on one H100.", "single points in r²SCAN, with the search for lower states, in our DFT code (116 atoms): 350 s on 8 vCPUs (Intel Xeon).", "the free atom in r²SCAN, in our DFT code (1 atoms): 19 s on 8 vCPUs (AMD EPYC).", "the free atom in r²SCAN+rVV10, in our DFT code (1 atoms): 18 s on 8 vCPUs (AMD EPYC).", "the free atom in PBEsol, in our DFT code (1 atoms): 8 s on 8 vCPUs (AMD EPYC).", "the free atom in HSE06, in our DFT code (1 atoms): 29 s on 8 vCPUs (AMD EPYC).", "the free atom in DD-PBE0, in our DFT code (1 atoms): 60 s on 8 vCPUs (Intel Xeon).", "the guest's own crystal, relaxed in r²SCAN, in our DFT code (2 atoms): 11 s on 8 vCPUs (AMD EPYC).", "the guest's own crystal, relaxed in r²SCAN+rVV10, in our DFT code (2 atoms): 12 s on 8 vCPUs (AMD EPYC).", "the guest's own crystal, relaxed in PBEsol, in our DFT code (2 atoms): 8 s on 8 vCPUs (AMD EPYC)."]}